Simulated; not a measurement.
{"material": "amorphous SiO₂/largely crystalline HfO₂ with an oxide layer of 75% La and 25% Nb", "family": "dipole layers between amorphous silica and largely crystalline hafnia", "design": {"dopant": "Nb", "codopant": "La", "share": 75}, "added_cations_1e14_per_cm2": {"La": 5.44, "Nb": 1.81}, "method": "Learned potentials made this structure. NEP89 quenched the two films, and PET-MAD relaxed them, and then, with every mass set to 25 u, melted the middle of the stack at 5000 K, held it at 3200 K for 4.5 ps, cooled it to 1400 K in 9 ps and then to 100 K, and relaxed it. r²SCAN at 500 eV (PAW, Γ point, dipole correction) then relaxed it for up to 12 steps, towards 0.12 eV/Å. Atoms tagged 0 stayed where the potentials put them, and those tagged 2 moved as one body. The undoped stacks' and crystalline oxides' values were calculated beforehand in the DFT code, with the same PAW files. A threshold shift is the vacuum step of a blank, which is the same stack with a layer of HfO₂, less this stack's.", "check_against_measurements": "This method missed its check: for six elements, differences between mean shifts were 0.32 V off, where 0.25 was allowed and predicting no change gives 0.44. That supports a large change's direction, and not its size. The other quantities are unchecked. No measured shift was compared for Nb.", "limits": "There is no silicon channel, gate metal or fixed charge, and the layer was put at the interface by hand. The potentials have no explicit long-range electrostatics. PET-MAD's energies favour large dipoles more than r²SCAN's do, so it probably exaggerates differences between layers. The slab's free faces can set its gap. The melt's height is fixed by an assumed volume for each oxide, which the added thickness mostly repeats.", "note": "This is one small glass. Its step scatters from glass to glass by 0.6 to 1.2 V, depending on the layer, so only the mean of many is a prediction. A state's shares are as the DFT code divides it among the atoms, and another division would give other shares.", "zero_of_the_shifts": "The blank only adds HfO₂ to HfO₂, which should shift nothing, yet its vacuum step lies 0.26 ± 0.05 V from that of the stack with no layer, for an unknown cause. So the zero of these shifts is unsure by about that much, and those from the blank were mostly more negative than the measured ones.", "threshold_shift_of_all_cells_V": {"mean": -0.548, "standard_error": 0.065, "cells": 128, "mean_from_the_stack_with_no_layer": -0.283}, "r2SCAN": {"vacuum_step_hafnia_less_silica_eV": -1.376, "slab_gap_eV": 3.455, "highest_filled_state_shares": {"O": 0.94, "Si": 0.0, "Hf": 0.04, "Nb": 0.0, "La": 0.01}, "lowest_empty_state_shares": {"O": 0.35, "Si": 0.0, "Hf": 0.07, "Nb": 0.56, "La": 0.03}, "threshold_shift_V": -0.568, "largest_force_left_eV_per_angstrom": 0.056, "dopants": {"La": {"effective_coordination_number": 5.36, "oxygen_bond_angstrom": 2.429, "share_of_its_oxygens_on_Si": 0.38, "share_of_its_oxygens_on_Hf": 0.46}, "Nb": {"effective_coordination_number": 4.54, "oxygen_bond_angstrom": 1.922, "share_of_its_oxygens_on_Si": 0.36, "share_of_its_oxygens_on_Hf": 0.45}}, "Si_O_Si_bridges": 43, "oxygens_on_one_Si": 10, "O_O_bonds": 0}, "structure_from_the_learned_potentials": {"cell_angstrom": [10.5, 10.5, 30.0], "elements": "O O O O O Si Si O Si Si Si Si O O O O O O Si O O O Si O Si Si O Si Si O O O O O O Si O O O O Si O O O O Si Si Si O O O Si Si Si O O O O O O O Si O O O Si O O Si Si O O Hf Hf O Hf Hf O Hf O O O O O Hf O O O O Hf O O Hf Hf Hf Hf Hf O Hf O O Hf Hf O O O O O O O O Hf O O Hf O Hf O O O O O Hf O O Hf O O O O O Hf O O O O Hf O Hf O O O Hf O O O Nb O O La O La O O O O O La La La La O O O O Nb", "tags": "1110001010101101001111000100110001011100111010110101001111011100011100002121211222111211111221211111222121112222222222212111111221222111211212221111111111111111111111", "positions_angstrom": [[7.314, 0.761, 9.805], [1.23, 7.917, 9.818], [10.446, 8.607, 12.61], [3.056, 2.138, 5.481], [9.836, 2.84, 7.774], [6.588, 8.017, 8.731], [9.284, 8.268, 11.544], [6.633, 6.939, 7.527], [2.766, 8.25, 9.498], [5.746, 5.693, 7.039], [5.21, 5.176, 13.652], [9.728, 3.36, 6.22], [9.125, 9.627, 10.686], [2.84, 2.093, 14.185], [7.892, 8.933, 8.576], [2.189, 2.759, 11.723], [4.562, 0.267, 6.649], [6.863, 2.815, 7.714], [6.443, 7.45, 11.84], [10.128, 5.737, 13.596], [6.777, 1.659, 12.299], [6.437, 7.399, 10.222], [1.737, 2.535, 6.315], [1.404, 1.349, 7.391], [3.181, 6.99, 6.894], [0.512, 6.487, 10.081], [0.522, 5.616, 8.723], [4.098, 9.515, 7.515], [0.179, 10.112, 13.229], [1.311, 3.059, 16.501], [2.936, 9.624, 8.667], [5.341, 8.984, 8.404], [10.031, 4.957, 6.345], [0.808, 0.552, 12.08], [1.696, 6.51, 6.493], [0.733, 2.038, 11.434], [3.564, 8.442, 10.881], [3.513, 10.174, 12.963], [3.284, 7.019, 8.529], [5.412, 4.876, 8.4], [2.8, 3.31, 13.119], [0.578, 1.791, 9.844], [4.213, 4.093, 12.935], [1.871, 3.975, 7.083], [6.375, 4.381, 14.422], [6.883, 3.196, 6.119], [3.029, 7.157, 14.843], [1.113, 5.809, 12.968], [3.531, 8.483, 6.392], [0.703, 6.823, 18.872], [0.426, 2.668, 5.359], [4.337, 9.575, 11.738], [5.512, 3.273, 8.514], [0.095, 1.511, 8.347], [9.542, 6.94, 10.625], [7.92, 7.901, 12.364], [1.206, 5.729, 11.343], [2.197, 6.641, 16.152], [6.562, 4.777, 5.99], [4.982, 0.271, 10.869], [1.119, 10.201, 14.542], [8.448, 10.23, 9.339], [9.449, 0.382, 8.249], [4.343, 6.039, 6.314], [8.344, 2.953, 5.512], [6.198, 1.391, 10.828], [5.634, 2.728, 10.038], [10.04, 2.907, 12.058], [0.892, 5.282, 7.185], [4.426, 1.811, 6.272], [4.299, 2.592, 7.695], [5.72, 2.302, 5.424], [7.408, 1.836, 24.211], [0.298, 2.882, 20.499], [2.155, 0.692, 24.63], [0.555, 8.197, 20.545], [3.907, 1.843, 24.21], [7.645, 4.23, 18.888], [9.261, 0.157, 19.148], [2.152, 5.946, 24.638], [0.404, 3.096, 22.632], [9.155, 8.386, 24.58], [5.685, 7.001, 20.737], [9.125, 9.526, 20.916], [3.86, 2.781, 20.424], [5.66, 0.692, 24.634], [4.172, 1.538, 18.694], [4.356, 6.269, 14.498], [2.0, 1.835, 20.12], [7.408, 2.833, 20.419], [0.45, 9.486, 19.03], [0.402, 5.621, 22.824], [3.903, 7.096, 24.208], [2.148, 2.045, 17.978], [9.156, 9.754, 23.101], [5.664, 5.575, 19.058], [7.369, 8.109, 20.547], [5.526, 4.206, 20.62], [9.209, 5.601, 19.19], [2.208, 6.904, 20.913], [9.153, 5.944, 24.641], [0.404, 1.839, 24.211], [5.656, 9.757, 23.105], [5.641, 1.69, 20.767], [5.655, 5.948, 24.637], [7.39, 9.357, 18.866], [9.172, 7.014, 20.576], [2.128, 4.202, 21.046], [7.407, 0.371, 22.813], [5.654, 3.134, 24.585], [9.156, 3.131, 24.593], [2.154, 9.76, 23.102], [2.152, 8.387, 24.574], [0.404, 8.347, 22.621], [7.406, 7.093, 24.21], [0.404, 0.374, 22.815], [9.154, 4.503, 23.118], [7.414, 3.094, 22.632], [5.651, 8.388, 24.58], [5.713, 9.536, 20.959], [3.906, 8.348, 22.622], [2.046, 7.023, 13.534], [2.136, 5.487, 19.466], [2.23, 9.382, 21.022], [9.103, 3.599, 15.336], [5.619, 0.264, 19.297], [9.13, 4.272, 20.955], [7.41, 8.343, 22.624], [3.904, 5.62, 22.825], [7.092, 8.357, 15.853], [3.908, 0.374, 22.818], [5.655, 4.508, 23.116], [2.157, 3.134, 24.585], [9.176, 6.507, 17.158], [9.161, 1.7, 20.605], [0.344, 4.306, 18.989], [0.403, 7.095, 24.207], [5.556, 8.691, 12.425], [3.912, 8.105, 20.543], [9.154, 0.687, 24.631], [7.309, 6.854, 18.776], [7.407, 5.62, 22.824], [2.152, 4.507, 23.114], [3.907, 3.096, 22.628], [4.896, 0.57, 15.289], [7.322, 1.445, 18.826], [8.121, 8.149, 17.264], [4.167, 9.261, 18.858], [2.405, 0.467, 16.696], [6.956, 10.442, 14.156], [1.777, 4.464, 13.69], [0.371, 5.032, 15.952], [9.262, 0.174, 13.782], [3.357, 8.7, 15.273], [3.165, 3.826, 18.748], [3.819, 6.568, 18.969], [9.239, 9.66, 17.131], [10.03, 1.295, 15.827], [8.449, 3.999, 13.152], [2.26, 8.709, 17.515], [6.909, 3.295, 16.578], [0.062, 1.576, 18.366], [7.706, 1.27, 15.745], [6.034, 6.013, 12.457], [5.499, 4.838, 17.314], [3.198, 0.278, 14.786]]}, "structure_after_r2SCAN": {"cell_angstrom": [10.5, 10.5, 30.0], "elements": "O O O O O Si Si O Si Si Si Si O O O O O O Si O O O Si O Si Si O Si Si O O O O O O Si O O O O Si O O O O Si Si Si O O O Si Si Si O O O O O O O Si O O O Si O O Si Si O O Hf Hf O Hf Hf O Hf O O O O O Hf O O O O Hf O O Hf Hf Hf Hf Hf O Hf O O Hf Hf O O O O O O O O Hf O O Hf O Hf O O O O O Hf O O Hf O O O O O Hf O O O O Hf O Hf O O O Hf O O O Nb O O La O La O O O O O La La La La O O O O Nb", "tags": "1110001010101101001111000100110001011100111010110101001111011100011100002121211222111211111221211111222121112222222222212111111221222111211212221111111111111111111111", "positions_angstrom": [[7.368, 0.782, 9.807], [1.238, 7.914, 9.832], [10.495, 8.501, 12.565], [3.056, 2.138, 5.481], [9.836, 2.84, 7.774], [6.588, 8.017, 8.731], [9.307, 8.217, 11.516], [6.633, 6.939, 7.527], [2.769, 8.248, 9.494], [5.746, 5.693, 7.039], [5.249, 5.119, 13.586], [9.728, 3.36, 6.22], [9.145, 9.588, 10.674], [2.965, 2.036, 14.154], [7.892, 8.933, 8.576], [2.296, 2.632, 11.675], [4.562, 0.267, 6.649], [6.863, 2.815, 7.714], [6.469, 7.407, 11.821], [10.162, 5.641, 13.503], [6.863, 1.748, 12.258], [6.443, 7.374, 10.206], [1.737, 2.535, 6.315], [1.404, 1.349, 7.391], [3.181, 6.99, 6.894], [0.531, 6.476, 10.073], [0.522, 5.616, 8.723], [4.098, 9.515, 7.515], [0.242, 10.022, 13.136], [1.311, 2.985, 16.325], [2.936, 9.624, 8.667], [5.341, 8.984, 8.404], [10.031, 4.957, 6.345], [0.916, 0.397, 11.958], [1.696, 6.51, 6.493], [0.834, 1.924, 11.421], [3.605, 8.427, 10.85], [3.532, 10.138, 12.913], [3.284, 7.019, 8.529], [5.412, 4.876, 8.4], [2.875, 3.23, 13.064], [0.586, 1.8, 9.832], [4.264, 4.043, 12.855], [1.871, 3.975, 7.083], [6.409, 4.314, 14.346], [6.883, 3.196, 6.119], [3.059, 7.06, 14.769], [1.152, 5.703, 12.9], [3.531, 8.483, 6.392], [0.664, 6.818, 18.704], [0.426, 2.668, 5.359], [4.383, 9.54, 11.718], [5.512, 3.273, 8.514], [0.095, 1.511, 8.347], [9.546, 6.9, 10.583], [7.941, 7.872, 12.338], [1.244, 5.661, 11.276], [2.224, 6.54, 16.072], [6.562, 4.777, 5.99], [5.084, 0.242, 10.904], [1.155, 10.136, 14.466], [8.468, 10.216, 9.342], [9.449, 0.382, 8.249], [4.343, 6.039, 6.314], [8.344, 2.953, 5.512], [6.247, 1.408, 10.816], [5.633, 2.717, 10.03], [10.172, 2.749, 12.15], [0.892, 5.282, 7.185], [4.426, 1.811, 6.272], [4.299, 2.592, 7.695], [5.72, 2.302, 5.424], [7.383, 1.841, 24.015], [0.268, 2.889, 20.299], [2.13, 0.698, 24.434], [0.534, 8.192, 20.365], [3.882, 1.848, 24.015], [7.61, 4.244, 18.731], [9.241, 0.148, 18.974], [2.127, 5.951, 24.442], [0.38, 3.101, 22.436], [9.13, 8.391, 24.384], [5.672, 6.992, 20.562], [9.084, 9.539, 20.73], [3.849, 2.781, 20.25], [5.635, 0.697, 24.438], [4.158, 1.542, 18.531], [4.414, 6.211, 14.446], [1.982, 1.85, 19.975], [7.382, 2.828, 20.24], [0.409, 9.476, 18.856], [0.378, 5.626, 22.628], [3.878, 7.101, 24.012], [2.142, 2.028, 17.832], [9.131, 9.759, 22.906], [5.661, 5.563, 18.868], [7.337, 8.116, 20.355], [5.497, 4.205, 20.443], [9.188, 5.615, 19.015], [2.192, 6.91, 20.706], [9.128, 5.949, 24.445], [0.379, 1.844, 24.015], [5.631, 9.762, 22.909], [5.625, 1.68, 20.598], [5.63, 5.953, 24.442], [7.374, 9.358, 18.66], [9.139, 7.027, 20.394], [2.099, 4.228, 20.848], [7.382, 0.376, 22.617], [5.629, 3.14, 24.389], [9.131, 3.136, 24.398], [2.129, 9.765, 22.906], [2.127, 8.392, 24.378], [0.379, 8.352, 22.425], [7.381, 7.098, 24.014], [0.379, 0.379, 22.62], [9.13, 4.508, 22.923], [7.389, 3.099, 22.436], [5.626, 8.394, 24.384], [5.696, 9.536, 20.769], [3.881, 8.353, 22.426], [2.093, 6.914, 13.457], [2.123, 5.487, 19.259], [2.211, 9.386, 20.816], [9.1, 3.537, 15.254], [5.597, 0.264, 19.113], [9.124, 4.284, 20.764], [7.385, 8.348, 22.428], [3.879, 5.626, 22.629], [7.117, 8.313, 15.633], [3.883, 0.379, 22.622], [5.63, 4.514, 22.92], [2.132, 3.139, 24.39], [9.164, 6.489, 16.985], [9.13, 1.707, 20.419], [0.317, 4.302, 18.768], [0.378, 7.1, 24.012], [5.571, 8.629, 12.418], [3.904, 8.092, 20.362], [9.129, 0.692, 24.436], [7.286, 6.862, 18.584], [7.382, 5.625, 22.628], [2.127, 4.512, 22.918], [3.882, 3.101, 22.433], [4.951, 0.416, 15.264], [7.286, 1.463, 18.633], [8.117, 8.134, 17.068], [4.167, 9.252, 18.682], [2.401, 0.412, 16.591], [7.006, 10.38, 14.044], [1.82, 4.361, 13.606], [0.343, 4.975, 15.845], [9.313, 0.109, 13.626], [3.359, 8.615, 15.181], [3.133, 3.81, 18.565], [3.81, 6.567, 18.785], [9.233, 9.641, 16.945], [10.078, 1.26, 15.676], [8.453, 3.84, 13.053], [2.252, 8.64, 17.381], [6.9, 3.22, 16.467], [0.052, 1.569, 18.221], [7.735, 1.227, 15.584], [6.069, 5.958, 12.396], [5.453, 4.769, 17.165], [3.247, 0.206, 14.741]]}, "run_times": ["melt and quench of 2 cells with the learned potential PET-MAD, 64 runs (166 atoms): 2,450 to 6,468 s each on 4 vCPUs (AMD EPYC, Intel Xeon).", "r²SCAN relaxation, 128 runs (166 atoms): 124 to 1,191 s each on 16 vCPUs (AMD EPYC, Intel Xeon).", "HSE06 single point, 4 runs (166 atoms): 526 to 824 s each on 16 vCPUs (AMD EPYC, Intel Xeon)."]}